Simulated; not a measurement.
{"material": "amorphous Ge₀.₅Si₀.₅O₁.₂₂N₀.₅₂ on 4H-SiC", "family": "amorphous insulators on GaN and silicon carbide", "design": {"channel": "4H-SiC", "host": "Si", "guest": "Ge", "share": 0.5, "nitrogen": 0.3}, "what": "one periodic stack of amorphous Ge₀.₅Si₀.₅O₁.₂₂N₀.₅₂ and 4H-SiC(0001), with two interfaces", "formula": "C120Ge20H24N24O56Si140", "method": "Quenched from the melt with the learned potential PET-MAD, and partly relaxed in r²SCAN with the channel's inner planes held. The barriers use this stack's line-up, HSE06 edges for the channel, and dielectric-dependent PBE0 edges for the vibrating glass. The channel is two mirrored halves, whose backs are capped with hydrogen and face each other across a gap.", "check_against_measurements": {"summary": "Barriers for holes were compared with 18 photoemission values from three groups, mostly of simple oxides on GaN. A change of insulator within one group's values was 0.63 eV off, against 1.03 eV for predicting no change, but among the metal oxides alone it was hardly better than predicting no change. Barriers for electrons failed the same check (1.6 eV off, no better than no change), and oxynitrides, the interface's own dipole and the other properties are unchecked.", "properties": {"barrier for holes": {"bar": "missed, with an error in a change of 0.63 eV, where 0.5 was allowed and predicting no change gives 1.03", "least_change_taken_as_resolved": "0.65 eV"}}, "failed": {"barrier for electrons": "an error in a change of 1.63 eV, against a bar of 0.50 and 1.60 for predicting no change"}}, "known_limit": "Against 12 measured cases on GaN and SiC, ten of this method's conduction edges were within about 0.8 eV, as often high as low. MgO's was about 3 eV too low, and that of an oxide of Al and Ti 1.5 eV too high. So a change in the barrier for electrons between insulators was no better than predicting none.", "caveats": ["By our own rule, a cell is partly crystallised if its cations' strongest Bragg peak is over half a perfect crystal's. Glassy ones have 0.15 to 0.4 of it, and some lie between.", "The hybrid's gaps of these glasses can miss those of real films by about 2 eV either way. Silica's is 9.9 eV against a measured 8.9 (Afanas'ev and Stesmans, 2000), and MgO's barriers on GaN are 2.3 eV for holes and 0.1 for electrons, against a measured 1.2 and 2.8 (Supardan and colleagues, 2019)."], "against_photoemission": "This very pair wasn't compared. In the check's SiO₂ on 4H-SiC, the insulator's conduction edge over the channel's valence edge is 0.13 eV above one group's measured value, and the barrier for holes is 0.88 eV above one group's measured value. Nitrogen moves the valence edge, and this design may miss by another amount.", "quench_ps": 13.8, "partly_crystallised": false, "strongest_bragg_peak_of_the_cations": 0.241, "barriers_ev": {"electrons": 0.947, "holes": 1.346}, "r2scan_gap_at_one_k_point_ev": 1.457, "largest_force_left_ev_angstrom": 0.039, "structure_from_learned_potential": {"lattice_angstrom": [[9.228, 5.328, 0.0], [-9.228, 5.328, 0.0], [0.0, 0.0, 46.423]], "sites_fractional": [["Si", 0.0114, 0.5011, 0.5935], ["Si", 0.1716, 0.8328, 0.5907], ["Si", 0.006, 0.0033, 0.5876], ["Si", 0.1719, 0.3365, 0.5902], ["Si", 0.3422, 0.6722, 0.5898], ["Si", 0.3325, 0.1653, 0.5909], ["Si", 0.5053, 0.506, 0.5933], ["Si", 0.6756, 0.8385, 0.588], ["Si", 0.5063, 0.0118, 0.5894], ["Si", 0.6805, 0.3385, 0.5885], ["Si", 0.8414, 0.6727, 0.5906], ["Si", 0.8305, 0.1602, 0.589], ["C", 0.172, 0.6669, 0.5772], ["C", 0.335, 0.0009, 0.5767], ["C", 0.1716, 0.1712, 0.5761], ["C", 0.3399, 0.5035, 0.5771], ["C", 0.5077, 0.8413, 0.5769], ["C", 0.5053, 0.3365, 0.5795], ["C", 0.6712, 0.6675, 0.577], ["C", 0.839, 0.0014, 0.5746], ["C", 0.6714, 0.1701, 0.5744], ["C", 0.8457, 0.508, 0.578], ["C", 0.0067, 0.8355, 0.5763], ["C", 0.0008, 0.3323, 0.5781], ["Si", 0.1669, 0.6661, 0.5365], ["Si", 0.3332, 0.9999, 0.5361], ["Si", 0.1676, 0.1677, 0.5358], ["Si", 0.3348, 0.5006, 0.5364], ["Si", 0.5011, 0.8349, 0.5361], ["Si", 0.5005, 0.3343, 0.5371], ["Si", 0.667, 0.666, 0.5362], ["Si", 0.834, 0.0002, 0.535], ["Si", 0.6672, 0.1669, 0.535], ["Si", 0.8365, 0.502, 0.5366], ["Si", 0.0011, 0.8331, 0.5359], ["Si", 0.9999, 0.3337, 0.5367], ["C", 0.1667, 0.5, 0.5226], ["C", 0.3333, 0.8333, 0.5226], ["C", 0.1667, 1.0, 0.5226], ["C", 0.3333, 0.3333, 0.5226], ["C", 0.5, 0.6667, 0.5226], ["C", 0.5, 0.1667, 0.5226], ["C", 0.6667, 0.5, 0.5226], ["C", 0.8333, 0.8333, 0.5226], ["C", 0.6667, 1.0, 0.5226], ["C", 0.8333, 0.3333, 0.5226], ["C", 0.0, 0.6667, 0.5226], ["C", 0.0, 0.1667, 0.5226], ["Si", 0.1667, 0.5, 0.4818], ["Si", 0.3333, 0.8333, 0.4818], ["Si", 0.1667, 1.0, 0.4818], ["Si", 0.3333, 0.3333, 0.4818], ["Si", 0.5, 0.6667, 0.4818], ["Si", 0.5, 0.1667, 0.4818], ["Si", 0.6667, 0.5, 0.4818], ["Si", 0.8333, 0.8333, 0.4818], ["Si", 0.6667, 1.0, 0.4818], ["Si", 0.8333, 0.3333, 0.4818], ["Si", 0.0, 0.6667, 0.4818], ["Si", 0.0, 0.1667, 0.4818], ["C", 0.1667, 0.6667, 0.4683], ["C", 0.3333, 0.0, 0.4683], ["C", 0.1667, 0.1667, 0.4683], ["C", 0.3333, 0.5, 0.4683], ["C", 0.5, 0.8333, 0.4683], ["C", 0.5, 0.3333, 0.4683], ["C", 0.6667, 0.6667, 0.4683], ["C", 0.8333, 0.0, 0.4683], ["C", 0.6667, 0.1667, 0.4683], ["C", 0.8333, 0.5, 0.4683], ["C", 0.0, 0.8333, 0.4683], ["C", 0.0, 0.3333, 0.4683], ["Si", 0.1667, 0.6667, 0.4276], ["Si", 0.3333, 0.0, 0.4276], ["Si", 0.1667, 0.1667, 0.4276], ["Si", 0.3333, 0.5, 0.4276], ["Si", 0.5, 0.8333, 0.4276], ["Si", 0.5, 0.3333, 0.4276], ["Si", 0.6667, 0.6667, 0.4276], ["Si", 0.8333, 0.0, 0.4276], ["Si", 0.6667, 0.1667, 0.4276], ["Si", 0.8333, 0.5, 0.4276], ["Si", 0.0, 0.8333, 0.4276], ["Si", 0.0, 0.3333, 0.4276], ["C", 1.0, 0.5, 0.4142], ["C", 0.1667, 0.8333, 0.4142], ["C", 0.0, 0.0, 0.4142], ["C", 0.1667, 0.3333, 0.4142], ["C", 0.3333, 0.6667, 0.4142], ["C", 0.3333, 0.1667, 0.4142], ["C", 0.5, 0.5, 0.4142], ["C", 0.6667, 0.8333, 0.4142], ["C", 0.5, 1.0, 0.4142], ["C", 0.6667, 0.3333, 0.4142], ["C", 0.8333, 0.6667, 0.4142], ["C", 0.8333, 0.1667, 0.4142], ["Si", 1.0, 0.5, 0.3734], ["Si", 0.1667, 0.8333, 0.3734], ["Si", 0.0, 0.0, 0.3734], ["Si", 0.1667, 0.3333, 0.3734], ["Si", 0.3333, 0.6667, 0.3734], ["Si", 0.3333, 0.1667, 0.3734], ["Si", 0.5, 0.5, 0.3734], ["Si", 0.6667, 0.8333, 0.3734], ["Si", 0.5, 1.0, 0.3734], ["Si", 0.6667, 0.3333, 0.3734], ["Si", 0.8333, 0.6667, 0.3734], ["Si", 0.8333, 0.1667, 0.3734], ["C", 0.1667, 0.6667, 0.3598], ["C", 0.3333, 0.0, 0.3598], ["C", 0.1667, 0.1667, 0.3598], ["C", 0.3333, 0.5, 0.3598], ["C", 0.5, 0.8333, 0.3598], ["C", 0.5, 0.3333, 0.3598], ["C", 0.6667, 0.6667, 0.3598], ["C", 0.8333, 0.0, 0.3598], ["C", 0.6667, 0.1667, 0.3598], ["C", 0.8333, 0.5, 0.3598], ["C", 0.0, 0.8333, 0.3598], ["C", 0.0, 0.3333, 0.3598], ["H", 0.1667, 0.6667, 0.3367], ["H", 0.3333, 0.0, 0.3367], ["H", 0.1667, 0.1667, 0.3367], ["H", 0.3333, 0.5, 0.3367], ["H", 0.5, 0.8333, 0.3367], ["H", 0.5, 0.3333, 0.3367], ["H", 0.6667, 0.6667, 0.3367], ["H", 0.8333, 0.0, 0.3367], ["H", 0.6667, 0.1667, 0.3367], ["H", 0.8333, 0.5, 0.3367], ["H", 0.0, 0.8333, 0.3367], ["H", 0.0, 0.3333, 0.3367], ["Si", 0.9991, 0.5052, 0.0003], ["Si", 0.1684, 0.8352, 0.0007], ["Si", 0.9971, 0.0023, 0.9994], ["Si", 0.1617, 0.3329, 0.0022], ["Si", 0.3272, 0.6646, 0.0014], ["Si", 0.3286, 0.1619, 0.9991], ["Si", 0.4926, 0.503, 0.9987], ["Si", 0.6673, 0.8385, 0.9987], ["Si", 0.4966, 0.0056, 0.9993], ["Si", 0.6666, 0.3394, 0.9994], ["Si", 0.8322, 0.6741, 0.998], ["Si", 0.8314, 0.1785, 0.9988], ["C", 0.1645, 0.6674, 0.0144], ["C", 0.3318, 0.0013, 0.0148], ["C", 0.1643, 0.1664, 0.013], ["C", 0.3303, 0.5012, 0.0146], ["C", 0.4975, 0.8348, 0.0112], ["C", 0.4962, 0.3357, 0.0111], ["C", 0.6631, 0.6684, 0.0121], ["C", 0.8315, 0.0072, 0.0124], ["C", 0.6635, 0.1706, 0.0133], ["C", 0.8324, 0.5065, 0.0129], ["C", 0.9992, 0.836, 0.0129], ["C", 0.9978, 0.3376, 0.0141], ["Si", 0.1661, 0.6664, 0.0548], ["Si", 0.3331, 0.0005, 0.0546], ["Si", 0.1661, 0.1657, 0.0541], ["Si", 0.3332, 0.5005, 0.0549], ["Si", 0.4998, 0.8337, 0.0537], ["Si", 0.4994, 0.3337, 0.0534], ["Si", 0.6661, 0.6667, 0.0536], ["Si", 0.833, 0.0017, 0.0537], ["Si", 0.6661, 0.1673, 0.054], ["Si", 0.8333, 0.5017, 0.0539], ["Si", 0.9997, 0.8336, 0.0539], ["Si", 0.9991, 0.3339, 0.0545], ["C", 0.1667, 0.5, 0.0677], ["C", 0.3333, 0.8333, 0.0677], ["C", 0.1667, 1.0, 0.0677], ["C", 0.3333, 0.3333, 0.0677], ["C", 0.5, 0.6667, 0.0677], ["C", 0.5, 0.1667, 0.0677], ["C", 0.6667, 0.5, 0.0677], ["C", 0.8333, 0.8333, 0.0677], ["C", 0.6667, 1.0, 0.0677], ["C", 0.8333, 0.3333, 0.0677], ["C", 0.0, 0.6667, 0.0677], ["C", 0.0, 0.1667, 0.0677], ["Si", 0.1667, 0.5, 0.1085], ["Si", 0.3333, 0.8333, 0.1085], ["Si", 0.1667, 1.0, 0.1085], ["Si", 0.3333, 0.3333, 0.1085], ["Si", 0.5, 0.6667, 0.1085], ["Si", 0.5, 0.1667, 0.1085], ["Si", 0.6667, 0.5, 0.1085], ["Si", 0.8333, 0.8333, 0.1085], ["Si", 0.6667, 1.0, 0.1085], ["Si", 0.8333, 0.3333, 0.1085], ["Si", 0.0, 0.6667, 0.1085], ["Si", 0.0, 0.1667, 0.1085], ["C", 0.1667, 0.6667, 0.1221], ["C", 0.3333, 0.0, 0.1221], ["C", 0.1667, 0.1667, 0.1221], ["C", 0.3333, 0.5, 0.1221], ["C", 0.5, 0.8333, 0.1221], ["C", 0.5, 0.3333, 0.1221], ["C", 0.6667, 0.6667, 0.1221], ["C", 0.8333, 0.0, 0.1221], ["C", 0.6667, 0.1667, 0.1221], ["C", 0.8333, 0.5, 0.1221], ["C", 0.0, 0.8333, 0.1221], ["C", 0.0, 0.3333, 0.1221], ["Si", 0.1667, 0.6667, 0.1627], ["Si", 0.3333, 0.0, 0.1627], ["Si", 0.1667, 0.1667, 0.1627], ["Si", 0.3333, 0.5, 0.1627], ["Si", 0.5, 0.8333, 0.1627], ["Si", 0.5, 0.3333, 0.1627], ["Si", 0.6667, 0.6667, 0.1627], ["Si", 0.8333, 0.0, 0.1627], ["Si", 0.6667, 0.1667, 0.1627], ["Si", 0.8333, 0.5, 0.1627], ["Si", 0.0, 0.8333, 0.1627], ["Si", 0.0, 0.3333, 0.1627], ["C", 1.0, 0.5, 0.1762], ["C", 0.1667, 0.8333, 0.1762], ["C", 0.0, 0.0, 0.1762], ["C", 0.1667, 0.3333, 0.1762], ["C", 0.3333, 0.6667, 0.1762], ["C", 0.3333, 0.1667, 0.1762], ["C", 0.5, 0.5, 0.1762], ["C", 0.6667, 0.8333, 0.1762], ["C", 0.5, 1.0, 0.1762], ["C", 0.6667, 0.3333, 0.1762], ["C", 0.8333, 0.6667, 0.1762], ["C", 0.8333, 0.1667, 0.1762], ["Si", 1.0, 0.5, 0.217], ["Si", 0.1667, 0.8333, 0.217], ["Si", 0.0, 0.0, 0.217], ["Si", 0.1667, 0.3333, 0.217], ["Si", 0.3333, 0.6667, 0.217], ["Si", 0.3333, 0.1667, 0.217], ["Si", 0.5, 0.5, 0.217], ["Si", 0.6667, 0.8333, 0.217], ["Si", 0.5, 1.0, 0.217], ["Si", 0.6667, 0.3333, 0.217], ["Si", 0.8333, 0.6667, 0.217], ["Si", 0.8333, 0.1667, 0.217], ["C", 0.1667, 0.6667, 0.2305], ["C", 0.3333, 0.0, 0.2305], ["C", 0.1667, 0.1667, 0.2305], ["C", 0.3333, 0.5, 0.2305], ["C", 0.5, 0.8333, 0.2305], ["C", 0.5, 0.3333, 0.2305], ["C", 0.6667, 0.6667, 0.2305], ["C", 0.8333, 0.0, 0.2305], ["C", 0.6667, 0.1667, 0.2305], ["C", 0.8333, 0.5, 0.2305], ["C", 0.0, 0.8333, 0.2305], ["C", 0.0, 0.3333, 0.2305], ["H", 0.1667, 0.6667, 0.2536], ["H", 0.3333, 0.0, 0.2536], ["H", 0.1667, 0.1667, 0.2536], ["H", 0.3333, 0.5, 0.2536], ["H", 0.5, 0.8333, 0.2536], ["H", 0.5, 0.3333, 0.2536], ["H", 0.6667, 0.6667, 0.2536], ["H", 0.8333, 0.0, 0.2536], ["H", 0.6667, 0.1667, 0.2536], ["H", 0.8333, 0.5, 0.2536], ["H", 0.0, 0.8333, 0.2536], ["H", 0.0, 0.3333, 0.2536], ["Si", 0.3242, 0.8991, 0.6974], ["Ge", 0.5754, 0.5891, 0.7166], ["Ge", 0.6017, 0.1628, 0.8226], ["O", 0.3173, 0.129, 0.9644], ["O", 0.8361, 0.2223, 0.9645], ["Ge", 0.6381, 0.1421, 0.7079], ["Si", 0.6247, 0.5917, 0.8586], ["O", 0.7409, 0.596, 0.8823], ["Ge", 0.5231, 0.4428, 0.664], ["N", 0.3263, 0.9889, 0.9135], ["O", 0.8497, 0.9513, 0.6716], ["O", 0.5381, 0.4648, 0.7466], ["O", 0.5795, 0.2527, 0.7896], ["O", 0.6416, 0.7625, 0.7329], ["Si", 0.9208, 0.1977, 0.842], ["O", 0.831, 0.703, 0.9625], ["O", 0.2654, 0.601, 0.7341], ["N", 0.6888, 0.8422, 0.6254], ["O", 0.9781, 0.221, 0.6627], ["O", 0.3594, 0.6781, 0.7953], ["O", 0.2175, 0.9156, 0.7195], ["Si", 0.8623, 0.0247, 0.8957], ["O", 0.0537, 0.2567, 0.8192], ["O", 0.2215, 0.8318, 0.8648], ["O", 0.4391, 0.3348, 0.8925], ["O", 0.8, 0.1303, 0.6231], ["O", 0.3052, 0.146, 0.6249], ["O", 0.9332, 0.3659, 0.7305], ["O", 0.5508, 0.4324, 0.8426], ["O", 0.1991, 0.6851, 0.9157], ["O", 0.5658, 0.8533, 0.6696], ["Ge", 0.3088, 0.1468, 0.6629], ["Si", 0.0859, 0.379, 0.6491], ["N", 0.0477, 0.5037, 0.6313], ["Si", 0.1399, 0.8172, 0.7475], ["N", 0.8356, 0.872, 0.9126], ["Si", 0.0431, 0.9625, 0.7908], ["Ge", 0.8985, 0.8823, 0.8412], ["O", 0.705, 0.73, 0.8374], ["Ge", 0.2608, 0.9683, 0.8396], ["O", 0.3683, 0.0239, 0.6739], ["Si", 0.3618, 0.4342, 0.888], ["N", 0.6879, 0.1536, 0.6707], ["O", 0.176, 0.3421, 0.6252], ["Ge", 0.4135, 0.8643, 0.7916], ["N", 0.9497, 0.338, 0.8647], ["Ge", 0.6142, 0.9068, 0.7369], ["N", 0.1952, 0.8276, 0.9643], ["N", 0.876, 0.9359, 0.801], ["N", 0.7611, 0.1365, 0.8208], ["Ge", 0.0283, 0.1188, 0.6861], ["O", 0.8513, 0.6913, 0.6266], ["O", 0.1709, 0.8175, 0.6263], ["Ge", 0.856, 0.8483, 0.6404], ["Ge", 0.7761, 0.2703, 0.8851], ["Ge", 0.7687, 0.0172, 0.7941], ["N", 0.623, 0.2383, 0.8605], ["Ge", 0.7232, 0.0103, 0.6544], ["O", 0.1249, 0.0399, 0.6727], ["Si", 0.1557, 0.6653, 0.9493], ["O", 0.6936, 0.3583, 0.9644], ["O", 0.7996, 0.4821, 0.7602], ["N", 0.0006, 0.5148, 0.9621], ["O", 0.9337, 0.1849, 0.7702], ["N", 0.9027, 0.0432, 0.8595], ["Ge", 0.6155, 0.3574, 0.7579], ["Si", 0.614, 0.2011, 0.6436], ["Si", 0.3337, 0.9965, 0.9485], ["O", 0.1699, 0.4652, 0.6779], ["O", 0.457, 0.5066, 0.9632], ["Si", 0.4882, 0.2863, 0.8632], ["O", 0.3421, 0.3163, 0.6764], ["Si", 0.3, 0.4764, 0.9508], ["O", 0.0529, 0.5157, 0.7783], ["O", 0.1689, 0.3402, 0.967], ["N", 0.0859, 0.9164, 0.8227], ["Si", 0.8373, 0.3647, 0.9497], ["O", 0.3457, 0.1542, 0.8483], ["N", 0.2578, 0.7312, 0.6828], ["O", 0.2165, 0.3449, 0.8676], ["O", 0.2924, 0.6278, 0.9639], ["O", 0.9779, 0.9871, 0.9642], ["N", 0.51, 0.5313, 0.6308], ["O", 0.2252, 0.3934, 0.7737], ["O", 0.9968, 0.9959, 0.6225], ["Si", 0.9269, 0.2077, 0.7344], ["N", 0.0535, 0.1814, 0.7207], ["Si", 0.9518, 0.501, 0.7507], ["O", 0.0382, 0.6555, 0.7343], ["Ge", 0.2003, 0.687, 0.6446], ["O", 0.5858, 0.252, 0.7254], ["N", 0.2634, 0.4506, 0.9155], ["Si", 0.2045, 0.8323, 0.9001], ["O", 0.1515, 0.1306, 0.7816], ["O", 0.0306, 0.7704, 0.907], ["N", 0.9479, 0.1872, 0.9147], ["O", 0.5185, 0.0534, 0.624], ["O", 0.0388, 0.8668, 0.7633], ["Ge", 0.5147, 0.7047, 0.6448], ["Ge", 0.2314, 0.5582, 0.7713], ["O", 0.4861, 0.5884, 0.8751], ["Si", 0.8342, 0.8501, 0.9494], ["N", 0.6664, 0.5745, 0.6857], ["Ge", 0.8945, 0.7713, 0.8873], ["N", 0.7529, 0.083, 0.7243], ["O", 0.4296, 0.5974, 0.6948], ["O", 0.6888, 0.8448, 0.9634], ["N", 0.7836, 0.1236, 0.9051], ["N", 0.5946, 0.94, 0.7744], ["O", 0.4812, 0.9459, 0.716], ["N", 0.3563, 0.6918, 0.6266], ["N", 0.4248, 0.9864, 0.8192], ["O", 0.2727, 0.8339, 0.7674], ["Ge", 0.0869, 0.3401, 0.893], ["O", 0.7168, 0.3351, 0.6225], ["Si", 0.2761, 0.5937, 0.6994], ["Si", 0.0987, 0.2454, 0.787], ["O", 0.4835, 0.0138, 0.9644], ["O", 0.8231, 0.3855, 0.9155], ["O", 0.5281, 0.2751, 0.658]]}, "structure_after_r2scan": {"lattice_angstrom": [[9.228, 5.328, 0.0], [-9.228, 5.328, 0.0], [0.0, 0.0, 46.423]], "sites_fractional": [["Si", 0.0086, 0.4965, 0.5938], ["Si", 0.1697, 0.8289, 0.5912], ["Si", 0.0045, 0.0011, 0.5878], ["Si", 0.17, 0.3329, 0.5903], ["Si", 0.3398, 0.6686, 0.5899], ["Si", 0.33, 0.1605, 0.5912], ["Si", 0.5029, 0.5009, 0.5936], ["Si", 0.6731, 0.836, 0.5879], ["Si", 0.5038, 0.008, 0.5894], ["Si", 0.6773, 0.3344, 0.5894], ["Si", 0.8392, 0.6696, 0.5909], ["Si", 0.8279, 0.1568, 0.5895], ["C", 0.1697, 0.6635, 0.5774], ["C", 0.3329, 0.9971, 0.5768], ["C", 0.1704, 0.1685, 0.5763], ["C", 0.3381, 0.5002, 0.5773], ["C", 0.5054, 0.8384, 0.577], ["C", 0.5032, 0.3324, 0.5798], ["C", 0.669, 0.6645, 0.5773], ["C", 0.8374, 0.9992, 0.5748], ["C", 0.6696, 0.1677, 0.5748], ["C", 0.8427, 0.5042, 0.5786], ["C", 0.0052, 0.8329, 0.5767], ["C", 0.999, 0.3286, 0.5782], ["Si", 0.1666, 0.6655, 0.5365], ["Si", 0.3327, 0.9991, 0.5362], ["Si", 0.1674, 0.1672, 0.5359], ["Si", 0.3345, 0.4999, 0.5365], ["Si", 0.5008, 0.8346, 0.536], ["Si", 0.5001, 0.3335, 0.5372], ["Si", 0.6666, 0.6655, 0.5364], ["Si", 0.8338, 0.0001, 0.5351], ["Si", 0.667, 0.1666, 0.5353], ["Si", 0.836, 0.5013, 0.5368], ["Si", 0.001, 0.8328, 0.5361], ["Si", 0.9993, 0.3327, 0.5368], ["C", 0.1667, 0.5, 0.5226], ["C", 0.3333, 0.8333, 0.5226], ["C", 0.1667, 1.0, 0.5226], ["C", 0.3333, 0.3333, 0.5226], ["C", 0.5, 0.6667, 0.5226], ["C", 0.5, 0.1667, 0.5226], ["C", 0.6667, 0.5, 0.5226], ["C", 0.8333, 0.8333, 0.5226], ["C", 0.6667, 1.0, 0.5226], ["C", 0.8333, 0.3333, 0.5226], ["C", 0.0, 0.6667, 0.5226], ["C", 0.0, 0.1667, 0.5226], ["Si", 0.1667, 0.5, 0.4818], ["Si", 0.3333, 0.8333, 0.4818], ["Si", 0.1667, 1.0, 0.4818], ["Si", 0.3333, 0.3333, 0.4818], ["Si", 0.5, 0.6667, 0.4818], ["Si", 0.5, 0.1667, 0.4818], ["Si", 0.6667, 0.5, 0.4818], ["Si", 0.8333, 0.8333, 0.4818], ["Si", 0.6667, 1.0, 0.4818], ["Si", 0.8333, 0.3333, 0.4818], ["Si", 0.0, 0.6667, 0.4818], ["Si", 0.0, 0.1667, 0.4818], ["C", 0.1667, 0.6667, 0.4683], ["C", 0.3333, 0.0, 0.4683], ["C", 0.1667, 0.1667, 0.4683], ["C", 0.3333, 0.5, 0.4683], ["C", 0.5, 0.8333, 0.4683], ["C", 0.5, 0.3333, 0.4683], ["C", 0.6667, 0.6667, 0.4683], ["C", 0.8333, 0.0, 0.4683], ["C", 0.6667, 0.1667, 0.4683], ["C", 0.8333, 0.5, 0.4683], ["C", 0.0, 0.8333, 0.4683], ["C", 0.0, 0.3333, 0.4683], ["Si", 0.1667, 0.6667, 0.4276], ["Si", 0.3333, 0.0, 0.4276], ["Si", 0.1667, 0.1667, 0.4276], ["Si", 0.3333, 0.5, 0.4276], ["Si", 0.5, 0.8333, 0.4276], ["Si", 0.5, 0.3333, 0.4276], ["Si", 0.6667, 0.6667, 0.4276], ["Si", 0.8333, 0.0, 0.4276], ["Si", 0.6667, 0.1667, 0.4276], ["Si", 0.8333, 0.5, 0.4276], ["Si", 0.0, 0.8333, 0.4276], ["Si", 0.0, 0.3333, 0.4276], ["C", 1.0, 0.5, 0.4142], ["C", 0.1667, 0.8333, 0.4142], ["C", 0.0, 0.0, 0.4142], ["C", 0.1667, 0.3333, 0.4142], ["C", 0.3333, 0.6667, 0.4142], ["C", 0.3333, 0.1667, 0.4142], ["C", 0.5, 0.5, 0.4142], ["C", 0.6667, 0.8333, 0.4142], ["C", 0.5, 1.0, 0.4142], ["C", 0.6667, 0.3333, 0.4142], ["C", 0.8333, 0.6667, 0.4142], ["C", 0.8333, 0.1667, 0.4142], ["Si", 1.0, 0.5, 0.3734], ["Si", 0.1667, 0.8333, 0.3734], ["Si", 0.0, 0.0, 0.3734], ["Si", 0.1667, 0.3333, 0.3734], ["Si", 0.3333, 0.6667, 0.3734], ["Si", 0.3333, 0.1667, 0.3734], ["Si", 0.5, 0.5, 0.3734], ["Si", 0.6667, 0.8333, 0.3734], ["Si", 0.5, 1.0, 0.3734], ["Si", 0.6667, 0.3333, 0.3734], ["Si", 0.8333, 0.6667, 0.3734], ["Si", 0.8333, 0.1667, 0.3734], ["C", 0.1667, 0.6667, 0.3598], ["C", 0.3333, 0.0, 0.3598], ["C", 0.1667, 0.1667, 0.3598], ["C", 0.3333, 0.5, 0.3598], ["C", 0.5, 0.8333, 0.3598], ["C", 0.5, 0.3333, 0.3598], ["C", 0.6667, 0.6667, 0.3598], ["C", 0.8333, 0.0, 0.3598], ["C", 0.6667, 0.1667, 0.3598], ["C", 0.8333, 0.5, 0.3598], ["C", 0.0, 0.8333, 0.3598], ["C", 0.0, 0.3333, 0.3598], ["H", 0.1667, 0.6667, 0.3367], ["H", 0.3333, 0.0, 0.3367], ["H", 0.1667, 0.1667, 0.3367], ["H", 0.3333, 0.5, 0.3367], ["H", 0.5, 0.8333, 0.3367], ["H", 0.5, 0.3333, 0.3367], ["H", 0.6667, 0.6667, 0.3367], ["H", 0.8333, 0.0, 0.3367], ["H", 0.6667, 0.1667, 0.3367], ["H", 0.8333, 0.5, 0.3367], ["H", 0.0, 0.8333, 0.3367], ["H", 0.0, 0.3333, 0.3367], ["Si", 0.997, 0.5011, 0.0006], ["Si", 0.1667, 0.8314, 0.001], ["Si", 0.9951, 0.9983, 0.9996], ["Si", 0.1604, 0.3298, 0.0023], ["Si", 0.3258, 0.661, 0.0014], ["Si", 0.3266, 0.1581, 0.9992], ["Si", 0.4909, 0.4994, 0.9989], ["Si", 0.6658, 0.835, 0.999], ["Si", 0.4952, 0.0026, 0.9994], ["Si", 0.6652, 0.3359, 0.9995], ["Si", 0.8302, 0.6698, 0.9988], ["Si", 0.8303, 0.1747, 0.9993], ["C", 0.1631, 0.6639, 0.0146], ["C", 0.3305, 0.9983, 0.015], ["C", 0.1628, 0.1633, 0.0131], ["C", 0.3289, 0.4984, 0.0148], ["C", 0.4961, 0.8321, 0.0112], ["C", 0.4948, 0.3325, 0.0111], ["C", 0.6611, 0.665, 0.0126], ["C", 0.8302, 0.0043, 0.0127], ["C", 0.6621, 0.1673, 0.0134], ["C", 0.8307, 0.5031, 0.0133], ["C", 0.9982, 0.8329, 0.0133], ["C", 0.9969, 0.3345, 0.0144], ["Si", 0.1657, 0.6657, 0.0548], ["Si", 0.3329, 0.9999, 0.0546], ["Si", 0.1657, 0.1651, 0.054], ["Si", 0.333, 0.5, 0.0548], ["Si", 0.4994, 0.8331, 0.0535], ["Si", 0.4991, 0.3331, 0.0533], ["Si", 0.6655, 0.6658, 0.0536], ["Si", 0.8328, 0.0013, 0.0536], ["Si", 0.6657, 0.1665, 0.0539], ["Si", 0.833, 0.5011, 0.054], ["Si", 0.9997, 0.8331, 0.0539], ["Si", 0.9991, 0.3334, 0.0545], ["C", 0.1667, 0.5, 0.0677], ["C", 0.3333, 0.8333, 0.0677], ["C", 0.1667, 1.0, 0.0677], ["C", 0.3333, 0.3333, 0.0677], ["C", 0.5, 0.6667, 0.0677], ["C", 0.5, 0.1667, 0.0677], ["C", 0.6667, 0.5, 0.0677], ["C", 0.8333, 0.8333, 0.0677], ["C", 0.6667, 1.0, 0.0677], ["C", 0.8333, 0.3333, 0.0677], ["C", 0.0, 0.6667, 0.0677], ["C", 0.0, 0.1667, 0.0677], ["Si", 0.1667, 0.5, 0.1085], ["Si", 0.3333, 0.8333, 0.1085], ["Si", 0.1667, 1.0, 0.1085], ["Si", 0.3333, 0.3333, 0.1085], ["Si", 0.5, 0.6667, 0.1085], ["Si", 0.5, 0.1667, 0.1085], ["Si", 0.6667, 0.5, 0.1085], ["Si", 0.8333, 0.8333, 0.1085], ["Si", 0.6667, 1.0, 0.1085], ["Si", 0.8333, 0.3333, 0.1085], ["Si", 0.0, 0.6667, 0.1085], ["Si", 0.0, 0.1667, 0.1085], ["C", 0.1667, 0.6667, 0.1221], ["C", 0.3333, 0.0, 0.1221], ["C", 0.1667, 0.1667, 0.1221], ["C", 0.3333, 0.5, 0.1221], ["C", 0.5, 0.8333, 0.1221], ["C", 0.5, 0.3333, 0.1221], ["C", 0.6667, 0.6667, 0.1221], ["C", 0.8333, 0.0, 0.1221], ["C", 0.6667, 0.1667, 0.1221], ["C", 0.8333, 0.5, 0.1221], ["C", 0.0, 0.8333, 0.1221], ["C", 0.0, 0.3333, 0.1221], ["Si", 0.1667, 0.6667, 0.1627], ["Si", 0.3333, 0.0, 0.1627], ["Si", 0.1667, 0.1667, 0.1627], ["Si", 0.3333, 0.5, 0.1627], ["Si", 0.5, 0.8333, 0.1627], ["Si", 0.5, 0.3333, 0.1627], ["Si", 0.6667, 0.6667, 0.1627], ["Si", 0.8333, 0.0, 0.1627], ["Si", 0.6667, 0.1667, 0.1627], ["Si", 0.8333, 0.5, 0.1627], ["Si", 0.0, 0.8333, 0.1627], ["Si", 0.0, 0.3333, 0.1627], ["C", 1.0, 0.5, 0.1762], ["C", 0.1667, 0.8333, 0.1762], ["C", 0.0, 0.0, 0.1762], ["C", 0.1667, 0.3333, 0.1762], ["C", 0.3333, 0.6667, 0.1762], ["C", 0.3333, 0.1667, 0.1762], ["C", 0.5, 0.5, 0.1762], ["C", 0.6667, 0.8333, 0.1762], ["C", 0.5, 1.0, 0.1762], ["C", 0.6667, 0.3333, 0.1762], ["C", 0.8333, 0.6667, 0.1762], ["C", 0.8333, 0.1667, 0.1762], ["Si", 1.0, 0.5, 0.217], ["Si", 0.1667, 0.8333, 0.217], ["Si", 0.0, 0.0, 0.217], ["Si", 0.1667, 0.3333, 0.217], ["Si", 0.3333, 0.6667, 0.217], ["Si", 0.3333, 0.1667, 0.217], ["Si", 0.5, 0.5, 0.217], ["Si", 0.6667, 0.8333, 0.217], ["Si", 0.5, 1.0, 0.217], ["Si", 0.6667, 0.3333, 0.217], ["Si", 0.8333, 0.6667, 0.217], ["Si", 0.8333, 0.1667, 0.217], ["C", 0.1667, 0.6667, 0.2305], ["C", 0.3333, 0.0, 0.2305], ["C", 0.1667, 0.1667, 0.2305], ["C", 0.3333, 0.5, 0.2305], ["C", 0.5, 0.8333, 0.2305], ["C", 0.5, 0.3333, 0.2305], ["C", 0.6667, 0.6667, 0.2305], ["C", 0.8333, 0.0, 0.2305], ["C", 0.6667, 0.1667, 0.2305], ["C", 0.8333, 0.5, 0.2305], ["C", 0.0, 0.8333, 0.2305], ["C", 0.0, 0.3333, 0.2305], ["H", 0.1667, 0.6667, 0.2536], ["H", 0.3333, 0.0, 0.2536], ["H", 0.1667, 0.1667, 0.2536], ["H", 0.3333, 0.5, 0.2536], ["H", 0.5, 0.8333, 0.2536], ["H", 0.5, 0.3333, 0.2536], ["H", 0.6667, 0.6667, 0.2536], ["H", 0.8333, 0.0, 0.2536], ["H", 0.6667, 0.1667, 0.2536], ["H", 0.8333, 0.5, 0.2536], ["H", 0.0, 0.8333, 0.2536], ["H", 0.0, 0.3333, 0.2536], ["Si", 0.3106, 0.8784, 0.6985], ["Ge", 0.5604, 0.5615, 0.7185], ["Ge", 0.589, 0.1371, 0.8238], ["O", 0.3122, 0.1216, 0.9647], ["O", 0.8353, 0.2188, 0.9652], ["Ge", 0.6237, 0.1177, 0.7086], ["Si", 0.6191, 0.5687, 0.8591], ["O", 0.7338, 0.5773, 0.8838], ["Ge", 0.5141, 0.426, 0.6648], ["N", 0.3185, 0.9786, 0.9137], ["O", 0.8437, 0.9403, 0.6717], ["O", 0.5229, 0.4379, 0.7488], ["O", 0.5589, 0.223, 0.7912], ["O", 0.6268, 0.7333, 0.7359], ["Si", 0.9099, 0.1749, 0.8423], ["O", 0.8282, 0.6954, 0.9634], ["O", 0.2455, 0.5826, 0.7347], ["N", 0.6848, 0.8372, 0.6257], ["O", 0.9732, 0.2089, 0.6626], ["O", 0.3451, 0.6542, 0.7955], ["O", 0.2018, 0.8895, 0.7207], ["Si", 0.8543, 0.009, 0.8966], ["O", 0.0418, 0.2335, 0.8192], ["O", 0.2106, 0.815, 0.8654], ["O", 0.4303, 0.3131, 0.8931], ["O", 0.7914, 0.1241, 0.6238], ["O", 0.3007, 0.1354, 0.6251], ["O", 0.9151, 0.3389, 0.732], ["O", 0.5481, 0.4093, 0.8437], ["O", 0.198, 0.6772, 0.9162], ["O", 0.5607, 0.8322, 0.6711], ["Ge", 0.3011, 0.1294, 0.663], ["Si", 0.0803, 0.3679, 0.6491], ["N", 0.0443, 0.4951, 0.6317], ["Si", 0.1217, 0.7905, 0.7484], ["N", 0.829, 0.856, 0.9132], ["Si", 0.0289, 0.9386, 0.7913], ["Ge", 0.8896, 0.8618, 0.8418], ["O", 0.7003, 0.706, 0.838], ["Ge", 0.2506, 0.9469, 0.8391], ["O", 0.3578, 0.0065, 0.6756], ["Si", 0.354, 0.4135, 0.888], ["N", 0.677, 0.1343, 0.6714], ["O", 0.1733, 0.3351, 0.6254], ["Ge", 0.4006, 0.8408, 0.7917], ["N", 0.9408, 0.3149, 0.8655], ["Ge", 0.6007, 0.88, 0.7371], ["N", 0.1953, 0.8214, 0.9649], ["N", 0.8652, 0.9165, 0.8023], ["N", 0.7488, 0.1126, 0.8215], ["Ge", 0.0234, 0.1071, 0.6859], ["O", 0.8482, 0.6877, 0.6272], ["O", 0.167, 0.8091, 0.6267], ["Ge", 0.8546, 0.8457, 0.64], ["Ge", 0.768, 0.2472, 0.8861], ["Ge", 0.7564, 0.9951, 0.7943], ["N", 0.6114, 0.211, 0.862], ["Ge", 0.713, 0.995, 0.6544], ["O", 0.117, 0.0232, 0.6731], ["Si", 0.153, 0.6588, 0.9495], ["O", 0.6932, 0.3542, 0.9647], ["O", 0.7829, 0.4504, 0.7632], ["N", 0.9975, 0.5101, 0.9624], ["O", 0.9178, 0.156, 0.7705], ["N", 0.8919, 0.0224, 0.8604], ["Ge", 0.5989, 0.3293, 0.7596], ["Si", 0.6106, 0.19, 0.644], ["Si", 0.3301, 0.9902, 0.9487], ["O", 0.1622, 0.4478, 0.6785], ["O", 0.4543, 0.5009, 0.9636], ["Si", 0.4794, 0.2624, 0.864], ["O", 0.3315, 0.2982, 0.6765], ["Si", 0.2982, 0.4693, 0.9504], ["O", 0.0372, 0.49, 0.7795], ["O", 0.1676, 0.3364, 0.9673], ["N", 0.0749, 0.8962, 0.8232], ["Si", 0.8353, 0.3588, 0.9498], ["O", 0.3382, 0.1323, 0.8485], ["N", 0.2485, 0.7128, 0.6833], ["O", 0.208, 0.3199, 0.8682], ["O", 0.2891, 0.6205, 0.9641], ["O", 0.974, 0.9784, 0.9646], ["N", 0.5084, 0.5229, 0.6318], ["O", 0.2084, 0.369, 0.7736], ["O", 0.9939, 0.995, 0.6227], ["Si", 0.9117, 0.1822, 0.7345], ["N", 0.0409, 0.1594, 0.7212], ["Si", 0.9345, 0.4739, 0.7521], ["O", 0.0173, 0.6285, 0.7358], ["Ge", 0.1958, 0.6772, 0.6447], ["O", 0.5705, 0.2234, 0.7273], ["N", 0.2587, 0.4373, 0.9154], ["Si", 0.1983, 0.8209, 0.9004], ["O", 0.1382, 0.1063, 0.7818], ["O", 0.0243, 0.7569, 0.9079], ["N", 0.9461, 0.1687, 0.9162], ["O", 0.5128, 0.0433, 0.6244], ["O", 0.02, 0.8398, 0.7641], ["Ge", 0.5107, 0.6939, 0.6443], ["Ge", 0.2153, 0.5343, 0.7716], ["O", 0.4793, 0.5659, 0.8749], ["Si", 0.8306, 0.8407, 0.9499], ["N", 0.6536, 0.5468, 0.6883], ["Ge", 0.8863, 0.7544, 0.888], ["N", 0.7383, 0.0565, 0.7246], ["O", 0.4173, 0.5746, 0.6981], ["O", 0.6871, 0.8383, 0.964], ["N", 0.7715, 0.102, 0.9075], ["N", 0.5819, 0.9154, 0.7748], ["O", 0.4667, 0.9231, 0.717], ["N", 0.3529, 0.6842, 0.6269], ["N", 0.4143, 0.9591, 0.8205], ["O", 0.2516, 0.8083, 0.7694], ["Ge", 0.0785, 0.3183, 0.8929], ["O", 0.7094, 0.3288, 0.6237], ["Si", 0.2658, 0.5748, 0.7003], ["Si", 0.0844, 0.2201, 0.7869], ["O", 0.4813, 0.0116, 0.9646], ["O", 0.8198, 0.371, 0.9154], ["O", 0.5198, 0.2573, 0.6594]]}, "definitions": "The barrier for holes is the channel's valence edge less the insulator's, and that for electrons is the insulator's conduction edge less the channel's. By our own rule, the glass's valence edge passes over one filled level for every 20 anions, which in oxides usually puts it 0.2 to 0.7 eV under the highest, and with nitrogen can put it further. Its conduction edge passes over up to as many empty levels that are spread over fewer than ten atoms.", "run_times": ["r²SCAN and HSE06 on the channel's crystal (8 atoms): 8 s on 16 vCPUs (Intel Xeon).", "melt, quench and vibrations of the glass with PET-MAD, 6 runs (115 atoms): 1,892 to 2,692 s each on 4 vCPUs (AMD EPYC).", "r²SCAN relaxation of the glass in the DFT code, 4 runs (115 atoms): 152 to 1,312 s each on 16 vCPUs (AMD EPYC, Intel Xeon).", "levels of the glass in the DFT code, once with HSE06 and twice with dielectric-dependent PBE0, 4 runs (115 atoms): 278 to 734 s each on 16 vCPUs (AMD EPYC, Intel Xeon).", "r²SCAN relaxation of the glass in the DFT code, with no result, 2 runs: 545 to 793 s each on 16 vCPUs (AMD EPYC, Intel Xeon).", "melt and quench of the insulator on the channel with PET-MAD, 10 runs (288 atoms): 739 to 2,581 s each on 16 vCPUs (AMD EPYC, Intel Xeon).", "r²SCAN relaxation of the stack in the DFT code, 10 runs (384 atoms): 263 to 826 s each on 16 vCPUs (AMD EPYC, Intel Xeon)."]}